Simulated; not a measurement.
{"material": "amorphous Be₀.₇In₀.₃O₁.₁₅ on Si", "family": "amorphous insulators on silicon, germanium and other cubic channels", "design": {"channel": "Si", "host": "Be", "guest": "In", "share": 0.3, "nitrogen": 0}, "what": "one cell of amorphous Be₀.₇In₀.₃O₁.₁₅", "formula": "Be46In20O76", "method": "Quenched from the melt with the learned potential PET-MAD, which also gave the vibrations, and relaxed with its cell in r²SCAN (our DFT code). The gap with vibrations is from one snapshot, so its difference from the gap at rest is noisy. A gap is at Γ. It passes over one filled level for every 20 anions, and up to as many empty ones that are spread over fewer than ten atoms. The optical permittivity is from r²SCAN in VASP.", "check_against_measurements": {"summary": "This method failed its check, against internal photoemission from one group on 12 channels and photoemission from seven groups on silicon. Between channels, a change in the insulator's conduction edge over the channel's valence edge was 0.68 eV off (root mean square), where 0.5 was allowed and predicting no change gives 0.70. A change of insulator was 0.69 eV off for electrons, against 0.64, and 0.87 for holes, against 0.92. Without silica, both were about twice as far off as predicting no change. Against internal photoemission, the conduction edges of insulators other than silica lay 0.5 eV too low on silicon, on average, and 0.5 eV too high on germanium. Barriers for holes were 0.7 eV too high on average, and Al₂O₃'s and HfO₂'s on silicon 0.9 to 2.3 eV too high. Nine of the alloy channels weren't compared, SiGe among them. The channel's gap, which the barrier for electrons subtracts, is unchecked, as are the density, the permittivity and the bonds.", "properties": {}}, "caveats": ["By our own rule, a cell is partly crystallised if its cations' strongest Bragg peak is over half a perfect crystal's. Glassy ones have 0.15 to 0.4 of it, and some lie between.", "The hybrid's gaps of these glasses can miss those of real films by about 2 eV either way. Silica's is 9.9 eV against a measured 8.9 (Afanas'ev and Stesmans, 2000)."], "quench_ps": 14.7, "partly_crystallised": false, "density_g_cm3": 4.484, "optical_permittivity_zz": 3.306, "gap_ev": {"r2scan": 2.854, "hse06": 3.879, "dielectric_dependent_pbe0": 5.111, "dielectric_dependent_pbe0_with_vibrations": 5.02}, "cations": {"Be": {"anions_around": 3.565, "median_bond_angstrom": 1.612}, "In": {"anions_around": 5.55, "median_bond_angstrom": 2.159}}, "largest_force_left_ev_angstrom": 0.046, "structure_from_learned_potential": {"lattice_angstrom": [[11.339, 0.0, 0.0], [0.0, 11.339, 0.0], [0.0, 0.0, 11.339]], "sites_fractional": [["In", 0.6445, 0.0305, 0.1058], ["O", 0.8203, 0.1797, 0.9029], ["O", 0.323, 0.8054, 0.2348], ["O", 0.8516, 0.5309, 0.0948], ["O", 0.2052, 0.2841, 0.1641], ["Be", 0.8372, 0.516, 0.8546], ["O", 0.989, 0.48, 0.6212], ["Be", 0.3365, 0.5822, 0.2628], ["Be", 0.3367, 0.086, 0.578], ["O", 0.9087, 0.7448, 0.0164], ["In", 0.6561, 0.2923, 0.9442], ["O", 0.1861, 0.0794, 0.9849], ["O", 0.6736, 0.0222, 0.3014], ["Be", 0.2777, 0.5776, 0.518], ["O", 0.3178, 0.3754, 0.3534], ["O", 0.1283, 0.867, 0.9085], ["O", 0.1261, 0.9382, 0.6727], ["O", 0.6229, 0.5127, 0.6779], ["Be", 0.5628, 0.9363, 0.3022], ["In", 0.9645, 0.5708, 0.2616], ["O", 0.6728, 0.6615, 0.0937], ["Be", 0.4817, 0.663, 0.4837], ["Be", 0.3036, 0.366, 0.2104], ["In", 0.82, 0.8166, 0.8568], ["Be", 0.4239, 0.0782, 0.2923], ["In", 0.5789, 0.5921, 0.8424], ["O", 0.4335, 0.3437, 0.1517], ["O", 0.844, 0.7216, 0.3004], ["Be", 0.7847, 0.4135, 0.175], ["O", 0.2544, 0.5959, 0.3708], ["O", 0.7126, 0.8786, 0.0271], ["Be", 0.9589, 0.4836, 0.0295], ["Be", 0.6675, 0.2975, 0.5194], ["O", 0.9988, 0.7998, 0.4841], ["In", 0.0732, 0.1559, 0.6296], ["O", 0.1382, 0.9488, 0.4042], ["Be", 0.1786, 0.5448, 0.0969], ["O", 0.19, 0.682, 0.5648], ["O", 0.5373, 0.7544, 0.9286], ["In", 0.2674, 0.1908, 0.8687], ["O", 0.5835, 0.4638, 0.985], ["O", 0.8295, 0.1661, 0.3645], ["O", 0.8261, 0.0719, 0.1311], ["In", 0.7997, 0.0546, 0.511], ["In", 0.1033, 0.4176, 0.7795], ["Be", 0.7583, 0.7902, 0.5979], ["O", 0.2911, 0.5053, 0.1576], ["O", 0.9761, 0.769, 0.7602], ["Be", 0.8009, 0.6415, 0.0309], ["O", 0.466, 0.6062, 0.2918], ["O", 0.4123, 0.5707, 0.5503], ["Be", 0.8614, 0.2852, 0.8262], ["Be", 0.6237, 0.7712, 0.0294], ["O", 0.6187, 0.6415, 0.4774], ["O", 0.3969, 0.5645, 0.8743], ["O", 0.9066, 0.9491, 0.3137], ["O", 0.6138, 0.2683, 0.7464], ["O", 0.9732, 0.0354, 0.5496], ["In", 0.3157, 0.3102, 0.5546], ["O", 0.2992, 0.7809, 0.749], ["Be", 0.2087, 0.4636, 0.3876], ["O", 0.6536, 0.4752, 0.2174], ["Be", 0.6303, 0.1413, 0.6846], ["O", 0.0786, 0.7181, 0.2386], ["Be", 0.0402, 0.0017, 0.2975], ["O", 0.1592, 0.5921, 0.7695], ["Be", 0.0562, 0.9255, 0.5381], ["Be", 0.667, 0.9626, 0.7235], ["In", 0.1645, 0.8224, 0.1129], ["Be", 0.4246, 0.0328, 0.7281], ["O", 0.565, 0.8067, 0.2653], ["O", 0.0589, 0.973, 0.1474], ["O", 0.2355, 0.1426, 0.5089], ["Be", 0.5058, 0.2304, 0.1638], ["O", 0.322, 0.8876, 0.0253], ["O", 0.9685, 0.5082, 0.8947], ["O", 0.0852, 0.1393, 0.3103], ["Be", 0.4256, 0.9076, 0.4899], ["Be", 0.4409, 0.7552, 0.306], ["O", 0.1921, 0.3561, 0.9434], ["Be", 0.692, 0.592, 0.5806], ["Be", 0.1142, 0.3205, 0.0669], ["Be", 0.0668, 0.4263, 0.5135], ["O", 0.4181, 0.7808, 0.4453], ["In", 0.063, 0.6844, 0.8975], ["O", 0.4276, 0.2747, 0.8804], ["Be", 0.264, 0.91, 0.7054], ["O", 0.5658, 0.1796, 0.0549], ["In", 0.1811, 0.7675, 0.3926], ["In", 0.3814, 0.4208, 0.9835], ["Be", 0.8793, 0.8298, 0.4019], ["Be", 0.5866, 0.1119, 0.3919], ["Be", 0.8094, 0.0647, 0.2764], ["O", 0.7733, 0.3471, 0.592], ["O", 0.1926, 0.2655, 0.7139], ["O", 0.5575, 0.0303, 0.7395], ["Be", 0.2377, 0.9621, 0.9288], ["O", 0.424, 0.3868, 0.6746], ["In", 0.353, 0.7366, 0.9159], ["O", 0.4837, 0.0033, 0.407], ["O", 0.786, 0.3082, 0.0842], ["O", 0.6389, 0.1584, 0.5197], ["O", 0.7762, 0.8715, 0.4924], ["O", 0.8608, 0.4189, 0.2888], ["O", 0.0077, 0.2957, 0.52], ["In", 0.6696, 0.6609, 0.2997], ["Be", 0.0439, 0.9025, 0.7904], ["Be", 0.8684, 0.1976, 0.0552], ["O", 0.0679, 0.4653, 0.1038], ["Be", 0.4686, 0.2786, 0.7436], ["Be", 0.1999, 0.075, 0.3907], ["In", 0.8842, 0.8789, 0.1425], ["O", 0.7794, 0.3981, 0.823], ["Be", 0.4992, 0.4699, 0.5975], ["In", 0.9914, 0.6629, 0.6083], ["O", 0.0708, 0.4542, 0.37], ["O", 0.3619, 0.9558, 0.6024], ["O", 0.7588, 0.0698, 0.7028], ["Be", 0.2311, 0.6808, 0.6946], ["O", 0.5644, 0.3841, 0.4894], ["Be", 0.1987, 0.1756, 0.2372], ["O", 0.5162, 0.195, 0.2973], ["O", 0.8043, 0.661, 0.6056], ["O", 0.9586, 0.2808, 0.7369], ["O", 0.2049, 0.4524, 0.5353], ["O", 0.4037, 0.1641, 0.6658], ["O", 0.7655, 0.6279, 0.885], ["O", 0.7037, 0.8357, 0.7174], ["O", 0.4753, 0.9904, 0.1856], ["Be", 0.0752, 0.091, 0.0591], ["Be", 0.6969, 0.3829, 0.7047], ["O", 0.9255, 0.9735, 0.8387], ["In", 0.5077, 0.4109, 0.3218], ["In", 0.9665, 0.282, 0.3396], ["O", 0.3126, 0.0055, 0.8124], ["O", 0.2913, 0.0934, 0.287], ["O", 0.1958, 0.6589, 0.0215], ["O", 0.0104, 0.2136, 0.062], ["Be", 0.381, 0.9005, 0.15], ["Be", 0.9114, 0.3523, 0.6132], ["Be", 0.6264, 0.5304, 0.0956], ["Be", 0.8434, 0.0756, 0.8138]]}, "structure_after_r2scan": {"lattice_angstrom": [[11.531, -0.113, 0.076], [-0.113, 11.297, -0.051], [0.076, -0.051, 11.165]], "sites_fractional": [["In", 0.6466, 0.0338, 0.1032], ["O", 0.8195, 0.1789, 0.9022], ["O", 0.3284, 0.8022, 0.2364], ["O", 0.8542, 0.5326, 0.0984], ["O", 0.2047, 0.2846, 0.1629], ["Be", 0.8365, 0.5156, 0.8558], ["O", 0.9892, 0.4817, 0.6188], ["Be", 0.3399, 0.5834, 0.2569], ["Be", 0.3327, 0.0856, 0.5767], ["O", 0.9082, 0.746, 0.018], ["In", 0.6567, 0.2948, 0.9446], ["O", 0.1814, 0.0819, 0.9841], ["O", 0.6733, 0.0245, 0.3011], ["Be", 0.2814, 0.5795, 0.5173], ["O", 0.3174, 0.3753, 0.3536], ["O", 0.1243, 0.8685, 0.9097], ["O", 0.1248, 0.936, 0.6726], ["O", 0.6227, 0.5115, 0.6815], ["Be", 0.5623, 0.9368, 0.2983], ["In", 0.964, 0.5718, 0.265], ["O", 0.6772, 0.66, 0.0989], ["Be", 0.4852, 0.6659, 0.4926], ["Be", 0.3046, 0.3651, 0.2087], ["In", 0.8193, 0.8148, 0.8573], ["Be", 0.4246, 0.0774, 0.2914], ["In", 0.5813, 0.5968, 0.8486], ["O", 0.4324, 0.3417, 0.151], ["O", 0.8457, 0.7193, 0.3048], ["Be", 0.7858, 0.4133, 0.179], ["O", 0.2605, 0.5963, 0.3688], ["O", 0.7146, 0.8782, 0.0315], ["Be", 0.9584, 0.4824, 0.0315], ["Be", 0.6707, 0.2992, 0.5158], ["O", 0.9984, 0.7989, 0.4837], ["In", 0.0709, 0.1588, 0.6258], ["O", 0.1375, 0.9475, 0.4016], ["Be", 0.1791, 0.5436, 0.0942], ["O", 0.1925, 0.684, 0.563], ["O", 0.5342, 0.7547, 0.9456], ["In", 0.265, 0.1928, 0.8658], ["O", 0.5834, 0.4646, 0.9876], ["O", 0.8337, 0.1675, 0.3657], ["O", 0.8262, 0.0744, 0.1304], ["In", 0.8018, 0.0531, 0.5105], ["In", 0.1015, 0.4181, 0.7799], ["Be", 0.755, 0.786, 0.5989], ["O", 0.2918, 0.5044, 0.1517], ["O", 0.9746, 0.7673, 0.7619], ["Be", 0.803, 0.642, 0.0349], ["O", 0.4688, 0.6041, 0.2812], ["O", 0.4137, 0.5689, 0.5513], ["Be", 0.8597, 0.2852, 0.8249], ["Be", 0.6222, 0.7722, 0.0461], ["O", 0.6187, 0.6449, 0.4829], ["O", 0.4008, 0.5666, 0.8723], ["O", 0.9055, 0.9498, 0.3151], ["O", 0.6118, 0.2664, 0.7452], ["O", 0.9722, 0.0327, 0.552], ["In", 0.3125, 0.3126, 0.5552], ["O", 0.2984, 0.7822, 0.7508], ["Be", 0.2105, 0.465, 0.3861], ["O", 0.6573, 0.4725, 0.2218], ["Be", 0.6287, 0.1393, 0.6788], ["O", 0.0815, 0.7167, 0.2406], ["Be", 0.039, 0.0009, 0.2977], ["O", 0.1591, 0.5923, 0.7712], ["Be", 0.0554, 0.9241, 0.5392], ["Be", 0.6623, 0.9585, 0.7229], ["In", 0.1612, 0.8246, 0.1127], ["Be", 0.422, 0.0322, 0.7255], ["O", 0.5691, 0.8065, 0.259], ["O", 0.0551, 0.9735, 0.1464], ["O", 0.2351, 0.1423, 0.5077], ["Be", 0.5045, 0.2304, 0.163], ["O", 0.3159, 0.8916, 0.027], ["O", 0.9657, 0.5076, 0.8947], ["O", 0.0891, 0.1381, 0.3097], ["Be", 0.4266, 0.9071, 0.4901], ["Be", 0.4463, 0.7525, 0.3038], ["O", 0.1909, 0.3576, 0.9415], ["Be", 0.6916, 0.589, 0.5827], ["Be", 0.1141, 0.3219, 0.0663], ["Be", 0.0682, 0.4278, 0.5115], ["O", 0.4275, 0.7794, 0.4466], ["In", 0.0615, 0.6845, 0.8991], ["O", 0.4253, 0.2734, 0.8811], ["Be", 0.2604, 0.9099, 0.7058], ["O", 0.5665, 0.1794, 0.0531], ["In", 0.1841, 0.7669, 0.3911], ["In", 0.3825, 0.4226, 0.9822], ["Be", 0.8803, 0.8283, 0.4033], ["Be", 0.5866, 0.1123, 0.3923], ["Be", 0.8083, 0.0676, 0.276], ["O", 0.7745, 0.3492, 0.5905], ["O", 0.1899, 0.2672, 0.7115], ["O", 0.5534, 0.025, 0.7309], ["Be", 0.2342, 0.9639, 0.9291], ["O", 0.425, 0.3842, 0.6738], ["In", 0.3539, 0.7372, 0.9179], ["O", 0.4835, 0.0033, 0.406], ["O", 0.7867, 0.3095, 0.0841], ["O", 0.6413, 0.1586, 0.5196], ["O", 0.7774, 0.8694, 0.4948], ["O", 0.864, 0.4168, 0.2917], ["O", 0.0081, 0.2965, 0.5162], ["In", 0.672, 0.6627, 0.303], ["Be", 0.0419, 0.9025, 0.791], ["Be", 0.8676, 0.1996, 0.0541], ["O", 0.0673, 0.4651, 0.1032], ["Be", 0.4684, 0.2759, 0.7427], ["Be", 0.201, 0.073, 0.3881], ["In", 0.8822, 0.8838, 0.1402], ["O", 0.7784, 0.3967, 0.8231], ["Be", 0.5013, 0.4687, 0.5985], ["In", 0.988, 0.6632, 0.6066], ["O", 0.0745, 0.457, 0.3678], ["O", 0.3557, 0.9549, 0.5989], ["O", 0.7548, 0.0664, 0.7035], ["Be", 0.229, 0.6821, 0.6952], ["O", 0.5703, 0.3864, 0.4887], ["Be", 0.2018, 0.1738, 0.2341], ["O", 0.5161, 0.1951, 0.2978], ["O", 0.8037, 0.6584, 0.6056], ["O", 0.9573, 0.2827, 0.7353], ["O", 0.2046, 0.4542, 0.5358], ["O", 0.4017, 0.1628, 0.6646], ["O", 0.7664, 0.6265, 0.8873], ["O", 0.6989, 0.8307, 0.7215], ["O", 0.4777, 0.9891, 0.1832], ["Be", 0.0711, 0.0924, 0.0587], ["Be", 0.6959, 0.3826, 0.7046], ["O", 0.9238, 0.9736, 0.8376], ["In", 0.5064, 0.4124, 0.3227], ["In", 0.9718, 0.2815, 0.3319], ["O", 0.3101, 0.0066, 0.8123], ["O", 0.2932, 0.0915, 0.2822], ["O", 0.195, 0.66, 0.0209], ["O", 0.0084, 0.2156, 0.0643], ["Be", 0.3802, 0.9006, 0.1497], ["Be", 0.9111, 0.3536, 0.6101], ["Be", 0.6275, 0.529, 0.101], ["Be", 0.8418, 0.0736, 0.8128]]}, "run_times": ["r²SCAN and HSE06 on the channel's crystal in our DFT code (8 atoms): 26 s on 16 vCPUs (Intel Xeon).", "melt, quench and vibrations of the glass with PET-MAD, 6 runs (142 atoms): 2,126 to 3,503 s each on 4 vCPUs (AMD EPYC, Intel Xeon).", "r²SCAN relaxation of the glass in our DFT code, 6 runs (142 atoms): 213 to 849 s each on 16 vCPUs (AMD EPYC).", "levels of the glass in our DFT code, once with HSE06 and twice with dielectric-dependent PBE0, 6 runs (142 atoms): 196 to 513 s each on 16 vCPUs (AMD EPYC).", "melt and quench of the insulator on the channel with PET-MAD, 10 runs (261 atoms): 742 to 6,594 s each on 16 vCPUs (AMD EPYC, Intel Xeon).", "r²SCAN relaxation of the stack in our DFT code, 10 runs (261 atoms): 170 to 420 s each on 16 vCPUs (AMD EPYC, Intel Xeon)."]}